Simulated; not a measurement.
{"formula": "Y2ScZn2", "space_group": "Immm", "property": "a calculation that gave no result", "of": {"calculation": "magnetocrystalline anisotropy", "settings": {"functional": "r2SCAN", "self-consistent": false}}, "method": {"name": "magnetocrystalline anisotropy, for the crystal as relaxed in r²SCAN", "program": "dft"}, "notes": ["The remaining notes are on the crystal's structure and ground state.", "r²SCAN can give a metal moments that are too large, or that the real one lacks, and can choose the wrong order."], "structure": {"cell": {"a": 3.841, "b": 6.516, "c": 9.654}, "sites": [["Y", "4i", 0, 0, 0.2943], ["Sc", "2b", 0, 0.5, 0.5], ["Zn", "4g", 0, 0.3006, 0]], "relaxed_in": "r²SCAN", "starting_structure": "a calculated one from the Alexandria database"}, "ground_state": {"method": "r²SCAN", "program": "dft", "energy_above_hull_meV_per_atom": 77, "magnetic_order": "ferromagnetic"}, "notes_on_the_results": {"notes": ["The anisotropy is not settled, since the spins' response to spin–orbit coupling could not be solved."]}, "run_times": {"this_calculation": ["r²SCAN single point with force-theorem magnetic anisotropy, stopped by an error, 2 runs (5 atoms, 360 k-points, spin-polarised): 24 to 63 s each on 16 vCPUs (Intel Xeon)."]}}